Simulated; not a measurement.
{"formula": "TaNb6Mo2", "space_group": "C2/m", "property": "orbital make-up of the electronic states", "method": {"name": "r²SCAN, with Löwdin's projections of the states", "program": "our DFT code", "known_error": "In our tests on 61 crystals, our DFT code and VASP agreed within 0.05 eV on a centre and 1 point on a share nine times in ten, but another choice of orbitals often changes a share by 10 to 60% of itself, and typically moves a centre by 0.1 eV, or by 0.3 for an early metal's d and 0.7 for a metal's p."}, "notes": ["Our DFT code projects the states on free atoms' orbitals, made orthogonal by Löwdin's method, and our own script averages over energy, so counts and shares are approximate.", "A shell's centre is the mean energy of the middle 80% of its filled states, over all its element's atoms, and its marks are the means around their 10% and 90% points. Its count includes its share of the bonds, so a formally empty shell has one too.", "Energies are from the Fermi level, and states are counted down to −17 eV. A shell may have gaps between its marks, so its centre is a mean and needn't be a level. Weight in a distant band can pull a mark far out, and the centre too.", "Densities of states are of both spins, and are converged to about 5%, except beside narrow peaks and in dips. Those at the Fermi level are averaged over about 0.1 eV, so beside a steep edge they take in its tail.", "The rest of the states lies in shells that aren't named, such as most elements' outer s, or in no orbital, as between the atoms. Most metals' empty p shells aren't projected on, so their neighbours' counts and shares take in part of that weight.", "These states are calculated without spin–orbit coupling, which would split Ta 5d."], "structure": {"cell": {"a": 10.423, "b": 3.248, "c": 9.856, "beta": 110.05}, "sites": [["Ta", "2a", 0, 0, 0], ["Nb", "4i", 0.0046, 0, 0.3287], ["Nb", "4i", 0.3264, 0, 0.1135], ["Nb", "4i", 0.3309, 0, 0.4383], ["Mo", "4i", 0.3353, 0, 0.7781]], "relaxed_in": "r²SCAN", "starting_structure": "a calculated one from the Alexandria database"}, "values": {"filled_shells": {"Ta 5d": {"electrons_per_atom": 3.8, "centre_eV": -1.95, "lower_mark_eV": -3.6, "upper_mark_eV": -0.4}, "Nb 4d": {"electrons_per_atom": 4.2, "centre_eV": -1.81, "lower_mark_eV": -3.5, "upper_mark_eV": -0.4}, "Mo 4d": {"electrons_per_atom": 5.3, "centre_eV": -1.92, "lower_mark_eV": -3.6, "upper_mark_eV": -0.5}}, "states_at_the_fermi_level_per_eV_per_atom": 1.03, "mean_states_per_eV_per_atom_in_ranges_from_the_fermi_level": {"−1.5 to 0 eV": 1.3, "−0.3 to 0 eV": 1.19, "0 to 0.3 eV": 0.84, "0 to 1.5 eV": 0.55}, "shares_at_the_fermi_level_percent": {"Nb 4d": 62, "Mo 4d": 14, "Ta 5d": 9, "the rest": 15}, "states_at_the_fermi_level_per_eV_per_atom_of_its_element": {"Ta 5d": 0.81, "Nb 4d": 0.96, "Mo 4d": 0.65}}, "ground_state": {"method": "r²SCAN", "program": "our DFT code", "energy_above_hull_meV_per_atom": 5, "magnetic_order": "none"}, "notes_on_the_results": {"notes": ["Within 1.5 eV of the Fermi level the density of states, per eV and atom and averaged over about 0.1 eV, is highest (1.55) at −0.50 eV. It stays above half of that from −2.12 to +0.18 eV, which reaches beyond those 1.5 eV. Within 1.5 eV of the Fermi level it is lowest (0.44) at +0.70 eV."]}, "run_times": {"this_property": ["Our DFT code, r²SCAN single point with density of states (9 atoms, 12×12×12 k-mesh, 22×22×22 k-mesh for the density of states): 3.9 min on 16 vCPUs (AMD EPYC)."]}}